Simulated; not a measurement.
{"material": "amorphous SiO₂/largely crystalline HfO₂ with an oxide layer of 50% Mg and 50% Rb", "family": "dipole layers between amorphous silica and largely crystalline hafnia", "design": {"dopant": "Rb", "codopant": "Mg", "share": 50}, "added_cations_1e14_per_cm2": {"Mg": 3.63, "Rb": 3.63}, "method": "Learned potentials made this structure. NEP89 quenched the two films, and PET-MAD relaxed them, and then, with every mass set to 25 u, melted the middle of the stack at 5000 K, held it at 3200 K for 4.5 ps, cooled it to 1400 K in 9 ps and then to 100 K, and relaxed it. r²SCAN at 500 eV (PAW, Γ point, dipole correction) then relaxed it for up to 12 steps, towards 0.12 eV/Å. Atoms tagged 0 stayed where the potentials put them, and those tagged 2 moved as one body. The undoped stacks' and crystalline oxides' values were calculated beforehand in the DFT code, with the same PAW files. A threshold shift is the vacuum step of a blank, which is the same stack with a layer of HfO₂, less this stack's.", "check_against_measurements": "This method missed its check: for six elements, differences between mean shifts were 0.32 V off, where 0.25 was allowed and predicting no change gives 0.44. That supports a large change's direction, and not its size. The other quantities are unchecked. No measured shift was compared for Rb.", "limits": "There is no silicon channel, gate metal or fixed charge, and the layer was put at the interface by hand. The potentials have no explicit long-range electrostatics. PET-MAD's energies favour large dipoles more than r²SCAN's do, so it probably exaggerates differences between layers. The slab's free faces can set its gap. The melt's height is fixed by an assumed volume for each oxide, which the added thickness mostly repeats.", "note": "This is one small glass. Its step scatters from glass to glass by 0.6 to 1.2 V, depending on the layer, so only the mean of many is a prediction. A state's shares are as the DFT code divides it among the atoms, and another division would give other shares.", "zero_of_the_shifts": "The blank only adds HfO₂ to HfO₂, which should shift nothing, yet its vacuum step lies 0.26 ± 0.05 V from that of the stack with no layer, for an unknown cause. So the zero of these shifts is unsure by about that much, and those from the blank were mostly more negative than the measured ones.", "threshold_shift_of_all_cells_V": {"mean": -1.329, "standard_error": 0.092, "cells": 126, "mean_from_the_stack_with_no_layer": -1.071}, "r2SCAN": {"vacuum_step_hafnia_less_silica_eV": 0.383, "slab_gap_eV": 3.843, "highest_filled_state_shares": {"Si": 0.0, "O": 0.95, "Hf": 0.05, "Mg": 0.0, "Rb": 0.0}, "lowest_empty_state_shares": {"Si": 0.19, "O": 0.69, "Hf": 0.01, "Mg": 0.05, "Rb": 0.06}, "threshold_shift_V": -2.474, "largest_force_left_eV_per_angstrom": 0.071, "dopants": {"Mg": {"effective_coordination_number": 3.85, "oxygen_bond_angstrom": 1.984, "share_of_its_oxygens_on_Si": 0.43, "share_of_its_oxygens_on_Hf": 0.57}, "Rb": {"effective_coordination_number": 6.88, "oxygen_bond_angstrom": 2.956, "share_of_its_oxygens_on_Si": 0.56, "share_of_its_oxygens_on_Hf": 0.56}}, "Si_O_Si_bridges": 44, "oxygens_on_one_Si": 8, "O_O_bonds": 0}, "structure_from_the_learned_potentials": {"cell_angstrom": [10.5, 10.5, 29.0], "elements": "Si O Si Si Si O O O O Si O O Si O O O O O Si O O Si O O Si Si O Si O Si O O O O Si O O Si O Si O O O Si Si O Si Si Si O Si O O O Si O O O O O O O O Si O O O O O Si O O O Hf Hf Hf Hf Hf Hf O Hf O Hf O O O O O Hf Hf O O O O Hf O O O Hf O O O O O Hf O O O O Hf Hf Hf Hf O O O O O O O O Hf O Hf O O O Hf O O O O Hf O O O O Hf O Hf O O Hf O Mg O Mg O O O Mg O Rb Mg Rb O Rb Rb", "tags": "11110110001110111110001100100110001001000111100100111100011001000011011112122121111121212221122221111212121121221211221111211221112211222222122211111111111111", "positions_angstrom": [[9.04, 8.208, 14.866], [8.946, 0.488, 12.554], [7.228, 7.827, 12.475], [2.532, 7.676, 9.546], [8.864, 7.868, 6.526], [10.297, 2.64, 12.022], [1.884, 7.024, 10.866], [5.533, 2.681, 6.863], [7.373, 4.471, 6.223], [2.384, 2.802, 9.079], [4.519, 8.18, 11.779], [9.424, 4.505, 10.46], [5.228, 5.35, 11.958], [10.433, 10.126, 8.754], [5.131, 10.392, 10.724], [8.968, 1.285, 10.0], [7.879, 8.064, 10.927], [3.196, 1.647, 9.87], [7.383, 7.545, 9.432], [9.747, 3.645, 5.574], [7.304, 3.575, 8.667], [9.928, 2.061, 5.954], [6.37, 6.395, 12.447], [0.162, 8.265, 14.59], [4.35, 5.27, 8.983], [6.373, 3.944, 7.374], [3.276, 9.094, 9.69], [0.784, 9.171, 7.742], [3.167, 4.187, 8.864], [2.22, 6.155, 12.212], [1.096, 4.946, 12.047], [6.188, 0.344, 5.844], [8.029, 0.079, 7.69], [1.421, 7.861, 8.427], [0.282, 3.893, 11.11], [2.064, 2.247, 7.615], [4.922, 0.519, 8.197], [6.188, 2.505, 11.923], [10.311, 8.581, 6.605], [8.949, 4.845, 6.356], [3.718, 6.763, 9.062], [2.069, 7.199, 13.415], [8.524, 7.498, 13.424], [8.442, 4.67, 9.182], [4.715, 1.101, 9.728], [1.906, 10.106, 7.058], [2.13, 1.106, 6.482], [8.999, 1.714, 11.582], [5.07, 1.144, 6.697], [5.334, 5.141, 7.714], [4.764, 8.824, 10.368], [6.595, 9.147, 13.118], [5.577, 2.288, 10.434], [7.532, 5.946, 9.543], [7.746, 10.481, 6.084], [3.649, 1.097, 5.898], [9.071, 6.394, 5.851], [5.183, 5.101, 10.363], [5.665, 3.9, 12.66], [9.815, 1.931, 7.583], [0.899, 1.515, 5.483], [5.946, 1.404, 13.088], [9.45, 4.824, 7.913], [9.256, 0.728, 8.522], [8.181, 7.773, 8.011], [7.981, 8.925, 5.644], [3.678, 5.501, 12.386], [7.767, 2.764, 11.754], [8.751, 1.072, 5.367], [1.374, 7.218, 14.909], [5.894, 8.195, 9.351], [1.098, 3.218, 9.913], [9.971, 1.164, 17.753], [6.99, 8.943, 23.204], [3.471, 0.84, 16.114], [8.74, 6.359, 22.105], [5.238, 1.108, 22.103], [3.626, 5.006, 19.509], [5.238, 6.357, 22.106], [6.807, 3.621, 17.51], [6.977, 4.827, 19.269], [4.717, 0.025, 17.492], [1.287, 4.469, 16.681], [7.131, 1.135, 17.964], [1.737, 10.238, 23.574], [5.181, 3.683, 19.43], [10.493, 4.951, 21.626], [8.784, 0.723, 20.084], [10.489, 8.946, 23.205], [1.738, 6.358, 22.11], [10.485, 10.2, 21.621], [1.608, 0.712, 19.899], [1.3, 3.679, 18.784], [3.487, 10.195, 21.619], [10.489, 3.694, 23.207], [6.99, 2.22, 21.815], [1.736, 2.544, 23.63], [7.69, 8.781, 18.638], [5.387, 2.183, 18.037], [2.093, 0.009, 17.368], [0.133, 5.939, 17.875], [8.74, 7.795, 23.632], [7.166, 6.18, 17.935], [5.238, 10.236, 23.575], [8.508, 2.482, 17.135], [10.49, 7.476, 21.815], [8.8, 6.204, 19.95], [9.998, 3.668, 16.487], [8.737, 10.237, 23.579], [1.757, 7.439, 18.217], [8.74, 1.108, 22.104], [3.489, 8.944, 23.203], [7.146, 10.398, 19.498], [1.738, 7.798, 23.633], [0.069, 8.448, 18.642], [5.279, 0.761, 19.938], [6.991, 10.194, 21.619], [3.488, 7.47, 21.817], [3.673, 10.449, 14.425], [8.785, 7.17, 16.052], [7.846, 2.075, 15.23], [3.461, 10.442, 19.22], [10.488, 2.228, 21.812], [1.311, 1.756, 18.101], [3.209, 8.499, 18.994], [6.99, 7.47, 21.816], [8.736, 4.986, 23.576], [8.824, 7.286, 18.067], [8.776, 3.688, 19.143], [1.778, 6.126, 19.99], [5.239, 2.544, 23.629], [3.485, 4.943, 21.623], [10.346, 4.826, 19.574], [2.918, 5.555, 17.688], [6.986, 4.944, 21.621], [3.488, 2.221, 21.816], [5.237, 4.985, 23.579], [3.487, 3.692, 23.206], [8.74, 2.545, 23.632], [1.736, 1.11, 22.101], [3.401, 1.979, 18.473], [5.239, 7.795, 23.63], [6.989, 3.692, 23.204], [1.738, 4.987, 23.586], [10.359, 10.154, 19.597], [1.008, 5.645, 15.096], [6.07, 2.616, 14.728], [2.146, 7.73, 16.212], [5.153, 6.151, 19.934], [4.802, 2.376, 16.077], [4.797, 9.873, 12.959], [8.51, 9.655, 15.15], [5.234, 7.801, 16.871], [7.598, 0.303, 13.951], [10.496, 8.967, 11.657], [1.982, 2.55, 16.259], [8.933, 4.756, 14.152], [0.264, 0.76, 14.77]]}, "structure_after_r2SCAN": {"cell_angstrom": [10.5, 10.5, 29.0], "elements": "Si O Si Si Si O O O O Si O O Si O O O O O Si O O Si O O Si Si O Si O Si O O O O Si O O Si O Si O O O Si Si O Si Si Si O Si O O O Si O O O O O O O O Si O O O O O Si O O O Hf Hf Hf Hf Hf Hf O Hf O Hf O O O O O Hf Hf O O O O Hf O O O Hf O O O O O Hf O O O O Hf Hf Hf Hf O O O O O O O O Hf O Hf O O O Hf O O O O Hf O O O O Hf O Hf O O Hf O Mg O Mg O O O Mg O Rb Mg Rb O Rb Rb", "tags": "11110110001110111110001100100110001001000111100100111100011001000011011112122121111121212221122221111212121121221211221111211221112211222222122211111111111111", "positions_angstrom": [[8.901, 7.88, 14.84], [8.83, 0.281, 12.467], [7.125, 7.69, 12.45], [2.507, 7.642, 9.565], [8.864, 7.868, 6.526], [10.243, 2.469, 11.982], [1.848, 6.946, 10.858], [5.533, 2.681, 6.863], [7.373, 4.471, 6.223], [2.384, 2.802, 9.079], [4.53, 8.031, 11.641], [9.357, 4.387, 10.469], [5.175, 5.224, 11.923], [10.433, 10.126, 8.754], [5.108, 10.318, 10.686], [8.882, 1.269, 9.975], [7.755, 8.024, 10.916], [3.205, 1.653, 9.872], [7.347, 7.529, 9.401], [9.747, 3.645, 5.574], [7.304, 3.575, 8.667], [9.928, 2.061, 5.954], [6.287, 6.262, 12.451], [0.025, 7.819, 14.657], [4.35, 5.27, 8.983], [6.373, 3.944, 7.374], [3.233, 9.074, 9.681], [0.784, 9.171, 7.742], [3.167, 4.187, 8.864], [2.148, 5.987, 12.16], [1.04, 4.796, 11.972], [6.188, 0.344, 5.844], [8.029, 0.079, 7.69], [1.421, 7.861, 8.427], [0.21, 3.736, 11.086], [2.064, 2.247, 7.615], [4.922, 0.519, 8.197], [6.11, 2.379, 11.969], [10.311, 8.581, 6.605], [8.949, 4.845, 6.356], [3.718, 6.763, 9.062], [1.968, 6.897, 13.451], [8.443, 7.302, 13.327], [8.435, 4.651, 9.178], [4.712, 1.065, 9.735], [1.906, 10.106, 7.058], [2.13, 1.106, 6.482], [8.912, 1.572, 11.586], [5.07, 1.144, 6.697], [5.334, 5.141, 7.714], [4.751, 8.766, 10.274], [6.466, 8.971, 13.14], [5.608, 2.217, 10.426], [7.542, 5.937, 9.518], [7.746, 10.481, 6.084], [3.649, 1.097, 5.898], [9.071, 6.394, 5.851], [5.211, 5.048, 10.322], [5.574, 3.787, 12.629], [9.815, 1.931, 7.583], [0.899, 1.515, 5.483], [5.746, 1.245, 13.056], [9.45, 4.824, 7.913], [9.256, 0.728, 8.522], [8.181, 7.773, 8.011], [7.981, 8.925, 5.644], [3.608, 5.348, 12.274], [7.703, 2.615, 11.88], [8.751, 1.072, 5.367], [1.206, 6.73, 14.902], [5.874, 8.188, 9.219], [1.049, 3.136, 9.867], [9.7, 0.523, 17.665], [6.657, 8.211, 23.055], [3.172, 0.261, 15.962], [8.407, 5.627, 21.956], [4.905, 0.376, 21.953], [3.306, 4.205, 19.376], [4.905, 5.625, 21.957], [6.486, 2.971, 17.338], [6.658, 4.184, 19.11], [4.408, -0.585, 17.333], [1.032, 3.888, 16.541], [6.855, 0.478, 17.833], [1.404, 9.506, 23.424], [4.932, 2.974, 19.331], [10.16, 4.219, 21.477], [8.453, 0.03, 19.932], [10.156, 8.214, 23.056], [1.405, 5.626, 21.96], [10.153, 9.468, 21.472], [1.288, 0.06, 19.751], [1.028, 3.066, 18.662], [3.154, 9.463, 21.469], [10.156, 2.962, 23.058], [6.657, 1.488, 21.666], [1.404, 1.812, 23.481], [7.331, 8.089, 18.505], [5.104, 1.504, 17.924], [1.802, -0.57, 17.213], [-0.171, 5.304, 17.719], [8.407, 7.063, 23.483], [6.917, 5.493, 17.726], [4.905, 9.504, 23.426], [8.262, 1.862, 17.095], [10.157, 6.744, 21.666], [8.469, 5.519, 19.795], [9.762, 3.036, 16.366], [8.404, 9.505, 23.43], [1.471, 6.78, 18.178], [8.407, 0.376, 21.955], [3.156, 8.212, 23.054], [6.822, 9.714, 19.36], [1.406, 7.066, 23.484], [-0.225, 7.79, 18.538], [4.963, 0.066, 19.788], [6.658, 9.462, 21.47], [3.155, 6.738, 21.668], [3.32, 10.036, 14.188], [8.477, 6.787, 15.926], [7.645, 1.625, 15.146], [3.141, 9.802, 19.091], [10.156, 1.496, 21.663], [1.03, 1.149, 17.976], [2.913, 7.866, 18.9], [6.657, 6.738, 21.666], [8.403, 4.254, 23.427], [8.528, 6.655, 17.945], [8.476, 3.026, 18.97], [1.457, 5.435, 19.849], [4.906, 1.812, 23.48], [3.152, 4.211, 21.474], [10.041, 4.179, 19.428], [2.632, 4.882, 17.575], [6.654, 4.212, 21.472], [3.155, 1.489, 21.666], [4.904, 4.253, 23.43], [3.155, 2.96, 23.057], [8.408, 1.813, 23.483], [1.403, 0.378, 21.952], [3.106, 1.373, 18.394], [4.906, 7.063, 23.48], [6.656, 2.96, 23.055], [1.406, 4.255, 23.436], [10.049, 9.523, 19.437], [0.806, 5.153, 14.977], [5.88, 2.253, 14.852], [1.997, 7.137, 16.218], [4.812, 5.418, 19.75], [4.499, 1.773, 15.988], [4.676, 9.691, 12.885], [8.457, 9.359, 15.085], [4.912, 7.126, 16.838], [7.5, 0.031, 13.922], [10.463, 8.744, 11.826], [1.747, 1.987, 16.145], [8.615, 4.454, 14.216], [0.1, 0.437, 14.625]]}, "run_times": ["melt and quench of 2 cells with the learned potential PET-MAD, 64 runs (158 atoms): 4,064 to 5,571 s each on 4 vCPUs (AMD EPYC).", "r²SCAN relaxation, 126 runs (158 atoms): 115 to 1,168 s each on 16 vCPUs (AMD EPYC, Intel Xeon).", "HSE06 single point, 4 runs (158 atoms): 514 to 966 s each on 16 vCPUs (AMD EPYC, Intel Xeon)."]}